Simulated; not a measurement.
{"formula": "LaCuSe2", "space_group": "P2_1/c", "property": "point defect", "of": {"defect": "N on Se's site", "site": ["Se", "4e", 0.0901, 0.7249, 0.4985]}, "method": {"name": "r²SCAN supercell at one k-point, searched from several starting structures in PBEsol, corrected for its size, and set against HSE06's band edges", "program": "VASP 6.6.1, with our DFT code for the band edges and the permittivity, and pydefect 0.10.1 for the correction", "known_error": "Twenty-four acceptors' levels were 0.26 eV from measured ones on average, and mostly too deep; formation energies were 0.5 eV off for Schottky and Frenkel pairs, nearly all in halides, and a like calculation of neutral oxygen vacancies was 0.8 eV off."}, "notes": ["Charges from +1 to −1 were calculated, in a supercell of 48 atoms whose images lie 10.2 Å apart. There, at one mean-value k-point, away from Γ, VASP relaxed eleven defect structures with PBEsol, and then, with r²SCAN, the best at each charge that the defect held. A relaxation stops, often at its first step in the second functional, once it is predicted to gain under 4 meV more in the first or 8 meV in the second, and that gain is counted. One that runs out of steps may have up to 50 meV left. The size correction (after Kumagai and Oba) uses a static permittivity of 17 to 21 by axis. Of two sites it is on the one that is lowest at a charge of −1, by 0.41 eV in PBEsol. Its other charges were started only there, and on another site its levels may differ.", "N₂ is taken as no richer than at 1000 K and 1 bar, and all else is at 0 K.", "Only the nearest neighbours are listed, so longer bonds may be left out.", "The remaining notes are on the crystal's structure and ground state.", "r²SCAN puts Cu's and Ag's filled d levels too high, so such a compound's gap is typically 0.6 to 1.1 eV too narrow, and can close."], "caution": "Some of these results are doubtful; see the notes after them.", "values": {"host_band_gap_eV": 1.72, "stable_charges": [0, -1], "transition_levels": [{"charges": "0/-1", "above_valence_band_eV": 0.02, "below_conduction_band_eV": 1.71, "kind": "shallow acceptor"}], "formation_energy_with_fermi_level_at_valence_band_top_eV": {"+1": 4.17, "0": 3.66, "-1": 3.68}, "formation_energy_with_fermi_level_in_mid_gap_eV": 2.81, "growth_for_these_energies": {"favours_the_defect": "most", "chemical_potentials_from_elements_at_0_K_eV": {"N": -1.03, "Se": -0.61}, "in_equilibrium_with": ["elemental Cu", "N₂ gas at 1000 K and 1 bar", "solid La₂Se₃ (structure by analogy)"]}}, "structure": {"cell": {"a": 6.853, "b": 7.596, "c": 7.24, "beta": 97.26}, "sites": [["La", "4e", 0.191, 0.0503, 0.2999], ["Cu", "4e", 0.4314, 0.6571, 0.452], ["Se", "4e", 0.0901, 0.7249, 0.4985], ["Se", "4e", 0.4088, 0.1144, 0.7229]], "relaxed_in": "r²SCAN", "starting_structure": "a measured one from the Crystallography Open Database"}, "ground_state": {"method": "r²SCAN", "program": "our DFT code", "energy_above_hull_meV_per_atom": 0, "magnetic_order": "none"}, "notes_on_the_results": {"notes": ["Aligned by the mean electrostatic potential, HSE06's valence-band top lies 0.42 eV below r²SCAN's, and its conduction-band bottom 0.09 eV above r²SCAN's, whose gap is 1.21 eV with the supercell's settings. Unless it is said below, a deep level stays put while those edges move, so its depth changes by that edge's shift.", "The level (0/−1) is shallow: no deeper state of its hole was found by a search that began in PBEsol, and a hydrogen-like model with a calculated band mass of 0.43 free-electron masses binds it by roughly 0.016 eV. No positive state was found to be stable in the gap (though the crossing (+1/−1) lies only 0.25 eV inside the valence band).", "At a charge of −1, it has 1 Cu at 1.96 Å and 3 La at 2.37 to 2.48 Å, where Se had 1 Cu at 2.46 Å and 4 La at 2.98 to 3.08 Å (of which 1 La is now 3.52 Å away), and lies 0.4 Å off the site, and one Cu atom has moved 1.0 Å towards the defect's site.", "At a charge of +1 it or the atoms near it can rearrange, but the best such structure that was found misses being stable by 0.51 eV where it comes nearest: it has 1 Se at 1.92 Å and 2 La at 2.31 to 2.36 Å, where Se had 1 Cu at 2.46 Å and 4 La at 2.98 to 3.08 Å (of which 2 La are now 4.01 to 4.75 Å away and 1 Cu is now 3.50 Å away), and lies 1.7 Å off the site.", "Much of the conduction-band bottom lies on La, whose 4f levels r²SCAN misplaces, so the defect's levels are less sure than usual."]}, "run_times": {"this_property": ["Our DFT code, r²SCAN single point (16 atoms, 36 k-points): 19 s on 4 vCPUs (AMD EPYC).", "Our DFT code, HSE06 single point with band energies (16 atoms, 40 k-points, bands at 1 k-point): 4.7 min on 16 vCPUs (AMD EPYC).", "Our DFT code, r²SCAN single point with band energies (16 atoms, 60 k-points, bands at 4 k-points): 26 s on 4 vCPUs (AMD EPYC).", "Our DFT code, r²SCAN DFPT Γ-point phonons, permittivity and Born charges with their ground state (16 atoms, 60 k-points, further k-points of its own for the field's response): 4.2 min on 16 vCPUs (AMD EPYC).", "pydefect, finite-size charge corrections, 11 runs: 2 to 3 s each on 4 vCPUs, summing to 23 s.", "Its runs, timed or not, include those on the perfect crystal, and any on an element, but not those behind its hull of competing phases."]}}